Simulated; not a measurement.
{"formula": "CdZn3Se4", "space_group": "Amm2", "property": "point defect", "of": {"defect": "In on Cd's site"}, "method": {"name": "HSE06 supercell at one k-point, with the atoms held where r²SCAN+rVV10 left them after a search in PBEsol, and corrected for its size", "program": "VASP 6.6.1, with our DFT code for the band gap and the permittivities, and pydefect 0.10.1 for the correction"}, "notes": ["Charges from +1 to −1 were calculated, in a supercell of 48 atoms whose images lie 10.8 Å apart. There, at one mean-value k-point, away from Γ, VASP relaxed twelve defect structures with PBEsol, and then, with r²SCAN+rVV10, the best at each charge that the defect held. A relaxation stops, often at its first step in the second functional, once it is predicted to gain under 4 meV more in the first or 8 meV in the second, and that gain is counted. One that runs out of steps may have up to 50 meV left. The size correction (after Kumagai and Oba) uses a static permittivity of 9.6 to 9.7 by axis.", "Only the nearest neighbours are listed, so longer bonds may be left out.", "A shallow level's depth isn't the hybrid's own, since the model takes its mass and permittivity from the study in r²SCAN.", "The remaining notes are on the crystal's structure and ground state.", "The gap in r²SCAN+rVV10 is typically 20 to 30% too narrow, by our tests."], "caution": "The crystal's structure or ground state is in some doubt; see the notes after the results.", "structure": {"cell": {"a": 4.057, "b": 8.147, "c": 11.548}, "sites": [["Cd", "2a", 0, 0, 0], ["Zn", "2a", 0, 0, 0.4969], ["Zn", "4e", 0.5, 0.2486, 0.2477], ["Se", "2b", 0.5, 0, 0.3722], ["Se", "2b", 0.5, 0, 0.8606], ["Se", "4d", 0, 0.2381, 0.6284]], "relaxed_in": "r²SCAN+rVV10", "starting_structure": "a calculated one from the Materials Project"}, "values": {"host_band_gap_eV": 2.03, "stable_charges": [1, 0], "transition_levels": [{"charges": "+1/0", "above_valence_band_eV": 2.01, "below_conduction_band_eV": 0.02, "kind": "shallow donor"}]}, "ground_state": {"method": "r²SCAN+rVV10", "program": "our DFT code", "energy_above_hull_meV_per_atom": 19, "magnetic_order": "none"}, "notes_on_the_results": {"notes": ["VASP then ran HSE06 on two of the defect's structures and on the perfect cell, with the atoms held. Those are the states that were stable in r²SCAN or might become so, and the hybrid hasn't tested any other charge. The valence-band top is the perfect cell's highest level, moved by r²SCAN's step from its k-point to the true top, and the gap of 2.0 eV is HSE06's by our DFT code.", "As the Fermi level rises through the gap, the defect's charge goes from +1 to 0. (+1/0) is shallow: no deeper state of its electron was found, and a hydrogen-like model with a calculated band mass of 0.13 free-electron masses binds it by roughly 0.019 eV. No negative state was found to be stable in the gap.", "Counting from the valence-band top, the study from r²SCAN+rVV10's energies, in the same gap, has (+1/0) shallow, about 0.019 eV from the conduction-band bottom by a hydrogen-like model.", "At a charge of +1, it has 4 Se at 2.58 Å, where Cd had 4 Se at 2.59 Å.", "The remaining notes are on the crystal's structure and ground state.", "Another structure of this formula, one from the Materials Project in space group P-43m, lies 6 meV per atom below the crystal."], "on_the_method": {"known_error": "Twenty donors' levels were 0.13 eV from measured ones on average, but the eight deeper than 0.1 eV were 0.3 off and the worst 1.2."}}, "run_times": {"this_property": ["Our DFT code, r²SCAN single point, 2 runs (8 atoms): 9 s (54 k-points) and 20 s (224 k-points) on 4 vCPUs (AMD EPYC).", "Our DFT code, r²SCAN single point with band energies, 2 runs (8 atoms, 54 k-points): 8 s (bands at 4 k-points) and 14 s (bands at 76 k-points) on 4 vCPUs (AMD EPYC).", "Our DFT code, HSE06 single point (8 atoms, 54 k-points): 24 s on 16 vCPUs (AMD EPYC).", "Our DFT code, r²SCAN single point with band energies (8 atoms, 96 k-points, bands at 4 k-points): 11 s on 4 vCPUs (Intel Xeon).", "Our DFT code, r²SCAN DFPT Γ-point phonons, permittivity and Born charges with their ground state (8 atoms, 80 k-points, 539-point k-mesh for the density and further k-points of its own for the field's response): 2.6 min on 16 vCPUs (Intel Xeon).", "pydefect, finite-size charge corrections, 18 runs: 2 to 3 s each on 4 vCPUs, summing to 40 s.", "Its runs, timed or not, include those on the perfect crystal, and the semilocal search for the defect's structures."]}}